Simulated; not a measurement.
{"formula": "SrPdPt3B", "space_group": "P6/mmm", "property": "electric field gradients and quadrupole couplings", "method": {"name": "r²SCAN", "program": "our DFT code", "known_error": "These runs use's own PAW data, which differ from the ground state's."}, "notes": ["The gradients are for atoms at rest. Vzz is the tensor's principal value of largest size. A coupling is the size of eQVzz/h, for the isotope's tabulated quadrupole moment Q (Stone, IAEA, INDC(NDS)-0833, 2021). A site's number counts its element's sites in the structure's order.", "Spin–orbit coupling is left out, which can move the gradients at and beside Pt. In our tests it moved some heavy elements' by next to nothing, and Bi's in Bi₂Se₃ by over half.", "We haven't compared a gradient at Pt with measurement, so the known error doesn't cover it."], "caution": "Some of these results are doubtful; see the notes after them.", "structure": {"cell": {"a": 5.524, "c": 7.586}, "sites": [["Sr", "1a", 0, 0, 0], ["Sr", "1b", 0, 0, 0.5], ["Pd", "2c", "1/3", "2/3", 0], ["Pt", "6i", 0.5, 0, 0.3012], ["B", "2d", "1/3", "2/3", 0.5]], "relaxed_in": "r²SCAN", "starting_structure": "a guess, made by putting other elements into another crystal's structure, and relaxing or resizing it with learned potentials"}, "values": {"sites": {"Sr1": {"Vzz_1e21_V_per_m2": 6.32, "asymmetry": 0.0, "isotope": "87Sr", "quadrupole_coupling_size_MHz": 46.6, "highest_NQR_line_MHz": 7.77}, "Sr2": {"Vzz_1e21_V_per_m2": 6.89, "asymmetry": 0.0, "isotope": "87Sr", "quadrupole_coupling_size_MHz": 50.8, "highest_NQR_line_MHz": 8.47}, "Pd": {"Vzz_1e21_V_per_m2": -6.05, "asymmetry": 0.0, "isotope": "105Pd", "quadrupole_coupling_size_MHz": 96.6, "highest_NQR_line_MHz": 29.0}, "Pt": {"Vzz_1e21_V_per_m2": -22.7, "asymmetry": 0.76, "Vzz_axis": "at right angles to c"}, "B": {"Vzz_1e21_V_per_m2": -0.43, "asymmetry": 0.0, "isotope": "11B", "quadrupole_coupling_size_MHz": 0.418, "highest_NQR_line_MHz": 0.209}}}, "ground_state": {"method": "r²SCAN", "program": "our DFT code", "energy_above_hull_meV_per_atom": 0, "magnetic_order": "none"}, "notes_on_the_results": {"notes": ["By Löwdin's projections in our DFT code, Pt's d orbitals hold 8.92 electrons, and dxy + dx²−y² − (dxz + dyz)/2 − dz² is +0.18, with z along the axis of Vzz. These counts move charge from anions to cations, so they compare only between sites with like neighbours, and to about 0.03 electron. A positive imbalance makes Vzz more positive, but uneven p orbitals, which aren't counted, often outweigh it.", "The gradient at Pd and Pt is what is left of large parts that cancel. In our repeats of gradients over 0.3 × 10²¹ V/m² that passed our other checks, our DFT code's and VASP's sizes differed by over a quarter at 3 of 36 sites of Pd.", "At Sr1, Sr2, Pd and B, a coarser mesh of k-points may change the gradient by up to a quarter, or by 0.04 × 10²¹ V/m² where it is small."]}, "run_times": {"this_property": ["Our DFT code, r²SCAN single point with electric field gradients (12 atoms, 1,296 k-points): 70 s on 4 vCPUs (Intel Xeon).", "Our DFT code, r²SCAN single point with electric field gradients on a coarser k-mesh as a check (12 atoms, 567 k-points): 19 s on 4 vCPUs (Intel Xeon).", "Our DFT code, r²SCAN single point (12 atoms, 567 k-points): 32 s on 4 vCPUs (AMD EPYC).", "Together these used 8.1 vCPU-minutes."]}}